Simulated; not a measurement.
{"formula": "SrZnAsF", "space_group": "P4/nmm", "property": "Seebeck coefficient against doping and temperature", "of": {"carriers": "holes"}, "method": {"name": "Boltzmann equation at a constant relaxation time, on HSE06's bands with spin–orbit coupling, as our own script fitted them to its levels and r²SCAN's", "program": "The DFT code and BoltzTraP2 26.3.1", "known_error": "In our tests on 16 doped crystals with gaps under 1 eV in r²SCAN, it missed 66 measured coefficients by 20 μV/K in the median, and nine in ten by under 70. Our checks add no k-points between the lines that a note describes, so a value can occasionally be off by several times what they show, above all where many bands cross near an edge, as in a supercell."}, "notes": ["Each mass is that of one parabolic band with as many holes and the same conductivity or Seebeck coefficient.", "While one sign of carrier conducts, the coefficient depends on how the relaxation time changes with energy, and not on its length. The second set of values has scattering in proportion to the density of states, which in doped crystals missed measurements by more, nearly always falling short, and sometimes had the wrong sign.", "Doping only moves the Fermi level in the static crystal's bands, which is crude at 10²¹ per cm³. Phonon drag and polarons are left out, and whether the crystal can be so doped or so heated isn't calculated."], "caution": "Some of these results are doubtful; see the notes after them.", "values": {"net_doping_per_cm3": [1e+18, 1e+19, 1e+20, 1e+21], "seebeck_coefficient_microvolt_per_K": {"300 K": [511, 316, 157, 52], "600 K": [637, 440, 253, 92], "900 K": [695, 497, 302, 120]}, "seebeck_coefficient_with_scattering_by_density_of_states_microvolt_per_K": {"300 K": [443, 248, 84, 46], "600 K": [558, 362, 184, 82], "900 K": [633, 438, 251, 108]}, "seebeck_coefficient_by_axis_microvolt_per_K": {"a": {"300 K": [511, 316, 157, 52], "600 K": [637, 440, 253, 92], "900 K": [695, 497, 302, 120]}, "c": {"300 K": [null, null, null, null], "600 K": [null, null, null, null], "900 K": [null, null, null, null]}}, "conductivity_over_relaxation_time_1e18_per_ohm_m_s": {"300 K": [0.052, 0.52, 4.7, 47], "600 K": [0.048, 0.47, 4.7, 46], "900 K": [0.047, 0.47, 4.6, 46]}, "conductivity_over_relaxation_time_by_axis_1e18_per_ohm_m_s": {"a": {"300 K": [0.079, 0.77, 7.0, 70], "600 K": [0.071, 0.71, 7.0, 69], "900 K": [0.07, 0.7, 6.9, 69]}, "c": {"300 K": [null, null, null, null], "600 K": [null, null, null, null], "900 K": [null, null, null, null]}}, "undoped_seebeck_coefficient_microvolt_per_K": {"900 K": -255}, "undoped_seebeck_coefficient_with_scattering_by_density_of_states_microvolt_per_K": {"900 K": -732}, "undoped_seebeck_coefficient_by_axis_microvolt_per_K": {"a": {"900 K": -245}, "c": {"900 K": -837}}, "undoped_conductivity_over_relaxation_time_1e18_per_ohm_m_s": {"900 K": 0.0013}, "undoped_conductivity_over_relaxation_time_by_axis_1e18_per_ohm_m_s": {"a": {"900 K": 0.0019}, "c": {"900 K": 6.4e-05}}, "undoped_carriers_of_each_sign_per_cm3": {"900 K": 9100000000000000.0}, "fermi_level_below_the_valence_band_top_eV": {"300 K": [-0.09, -0.03, 0.05, 0.23], "600 K": [-0.24, -0.12, 0.01, 0.23], "900 K": [-0.42, -0.24, -0.05, 0.21]}, "conductivity_mass_in_electron_masses": {"300 K": [0.54, 0.55, 0.6, 0.6], "600 K": [0.59, 0.59, 0.6, 0.61], "900 K": [0.61, 0.61, 0.61, 0.62]}, "seebeck_mass_in_electron_masses": {"300 K": [1.1, 1.2, 1.4, 1.8], "600 K": [1.5, 1.5, 1.6, 1.6], "900 K": [1.6, 1.6, 1.6, 1.5]}, "highest_power_factor_over_relaxation_time_1e10_W_per_m_K2_s": {"300 K": 17, "600 K": 44, "900 K": 70}, "doping_at_that_power_factor_per_cm3": {"300 K": 4e+20, "600 K": 5e+20, "900 K": 6e+20}, "seebeck_coefficient_at_that_power_factor_microvolt_per_K": {"300 K": 95, "600 K": 136, "900 K": 155}, "with_a_coefficient_of_at_least_100_microvolt_per_K": {"highest_power_factor_over_relaxation_time_1e10_W_per_m_K2_s": {"300 K": 16}, "doping_at_that_power_factor_per_cm3": {"300 K": 4e+20}, "seebeck_coefficient_at_that_power_factor_microvolt_per_K": {"300 K": 101}}, "gap_of_these_bands_eV": 1.42}, "structure": {"origin_choice": 2, "cell": {"a": 4.099, "c": 9.124}, "sites": [["Sr", "2c", 0.25, 0.25, 0.3468], ["Zn", "2a", 0.75, 0.25, 0], ["As", "2c", 0.25, 0.25, 0.8318], ["F", "2b", 0.75, 0.25, 0.5]], "relaxed_in": "r²SCAN", "starting_structure": "a calculated one from the Materials Project"}, "ground_state": {"method": "r²SCAN", "program": "dft", "energy_above_hull_meV_per_atom": 0, "magnetic_order": "none"}, "notes_on_the_results": {"notes": ["The bands are r²SCAN's, corrected by a fit to HSE06's own levels at 46 k-points. Near the edges the fit misses a point that is left out of it by about 1 meV, on average.", "The bands have a gap of 1.42 eV, against a gap of 0.98 eV in r²SCAN with spin–orbit coupling.", "Within 0.3 eV of their top, the valence bands have maxima at Γ (one valley) and at Γ (one valley, 0.18 eV lower).", "The sums count the calculated bands' states within 1.2 eV of the band edges, with BoltzTraP2's limit on the Fermi function's argument (fd._FD_XMAX) set to 60. For the second set, our script finds the mean squared velocity at each energy in bins of 0.005 meV, on up to eight randomly shifted k-meshes.", "BoltzTraP2 interpolated the bands from 620 k-points that symmetry leaves distinct, and misses further points near the edges by about 1 meV. The crystal's lattice planes lie up to 9.1 Å apart, so each k-point near a band edge was put on a line of 16 across the zone, at right angles to those planes. As a check, the sums were repeated with lines of half as many, and with a Fourier series that is smoother from one line to the next, each time with other random shifts. That changes the given tables of Seebeck coefficients and conductivities by 5% or less, with a coefficient's size taken as at least 86 μV/K and at most 500. Any that it changes by over 5%, or doesn't give, is null, as is an axis's coefficient wherever its conductivity is. So is any mass or power factor that rests on one, or itself changes by over 10%, or whose best doping isn't settled. The values along an axis are null wherever it conducts under 2% as well as the best, since the fit's errors of a few meV can exceed the bands' own dispersion along it.", "The undoped values hang on the gap, and the coefficient above all on the assumption that electrons and holes have the same relaxation time. At 900 K they hold only for a perfect crystal, since a real one's defects can outnumber so few carriers. At 300 and 600 K so few carriers cross the gap that they aren't given.", "The values without an axis are for grains of all orientations side by side. It can conduct under 5% as well along c as it does at best, so the coefficient there is of little use, and a few carriers of the other sign can set it.", "The highest power factor is sought among the dopings of 10¹⁷ to 10²¹ per cm³ that give the coefficient the carriers' own sign, and leave the Fermi level within 0.5 eV of the gap. At 300 K its coefficient is under 100 μV/K in size, so the carriers' own conduction of heat would leave a poor thermoelectric.", "The remaining notes are on the crystal's structure and ground state.", "At its size, the gap in r²SCAN is typically 20 to 40% too narrow, by our tests, and can be under half the real one."]}, "run_times": {"this_property": ["r²SCAN+SOC single point with band energies, 7 runs (8 atoms, 64 k-points): from 12 s (bands at 40 k-points) to 61 s (bands at 114 k-points) on 16 vCPUs, summing to 4.0 min.", "r²SCAN+SOC single point with band energies, 2 runs (8 atoms, 64 k-points): 16 s (bands at 10 k-points) and 19 s (bands at 7 k-points) on 4 vCPUs (AMD EPYC).", "Gaussian-process model of a hybrid's correction to the bands, 3 runs: 1 s each on 4 vCPUs, summing to 3 s.", "HSE06+SOC single point with band energies, 2 runs (8 atoms, 32 k-points, light settings): 62 s (bands at 16 k-points) and 80 s (bands at 20 k-points) on 16 vCPUs (AMD EPYC).", "BoltzTraP2, band interpolation and Boltzmann transport, 3 runs (8 atoms, 6 bands): from 21 s to 32 s (both of those: 620 irreducible k-points) on 4 vCPUs (AMD EPYC), summing to 79 s.", "BoltzTraP2, band interpolation and search for valleys (8 atoms, 6 bands, 284 irreducible k-points): 12 s on 4 vCPUs (AMD EPYC).", "Together these used 1.8 vCPU-hours."]}}